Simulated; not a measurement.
{"formula": "Sr3Pd2Au3", "space_group": "Cmcm", "property": "electric field gradients and quadrupole couplings", "method": {"name": "r²SCAN", "program": "our DFT code", "known_error": "These runs use's own PAW data, which differ from the ground state's."}, "notes": ["The gradients are for atoms at rest. Vzz is the tensor's principal value of largest size. A coupling is the size of eQVzz/h, for the isotope's tabulated quadrupole moment Q (Stone, IAEA, INDC(NDS)-0833, 2021). A site's number counts its element's sites in the structure's order.", "Spin–orbit coupling is left out, which can move the gradients at and beside Au. In our tests it moved some heavy elements' by next to nothing, and Bi's in Bi₂Se₃ by over half."], "caution": "Some of these results are doubtful; see the notes after them.", "values": {"sites": {"Sr1": {"Vzz_1e21_V_per_m2": -3.57, "asymmetry": 0.5, "isotope": "87Sr", "quadrupole_coupling_size_MHz": 26.3, "highest_NQR_line_MHz": 4.3}, "Sr2": {"Vzz_1e21_V_per_m2": 2.87, "asymmetry": 0.88, "isotope": "87Sr", "quadrupole_coupling_size_MHz": 21.2, "highest_NQR_line_MHz": 3.3}, "Pd": {"Vzz_1e21_V_per_m2": 7.0, "asymmetry": 0.47, "isotope": "105Pd", "quadrupole_coupling_size_MHz": 112, "highest_NQR_line_MHz": 32.2}, "Au1": {"Vzz_1e21_V_per_m2": -21.2, "asymmetry": 0.8, "Vzz_axis": "along c", "isotope": "197Au", "quadrupole_coupling_size_MHz": 280, "highest_NQR_line_MHz": 154}, "Au2": {"Vzz_1e21_V_per_m2": 28.0, "asymmetry": 0.04, "Vzz_axis": "at 87° to its shortest bond (to Pd)", "isotope": "197Au", "quadrupole_coupling_size_MHz": 370, "highest_NQR_line_MHz": 185}}}, "structure": {"cell": {"a": 4.492, "b": 11.298, "c": 16.335}, "sites": [["Sr", "4c", 0, 0.1084, 0.25], ["Sr", "8f", 0, 0.3814, 0.0902], ["Pd", "8f", 0, 0.3178, 0.618], ["Au", "4c", 0, 0.8269, 0.25], ["Au", "8f", 0, 0.0926, 0.0535]], "relaxed_in": "r²SCAN", "starting_structure": "a calculated one from the Alexandria database"}, "ground_state": {"method": "r²SCAN", "program": "our DFT code", "energy_above_hull_meV_per_atom": 26, "magnetic_order": "none"}, "notes_on_the_results": {"notes": ["By Löwdin's projections in our DFT code, Au1's d orbitals hold 9.73 electrons, and dxy + dx²−y² − (dxz + dyz)/2 − dz² is +0.01, with z along the axis of Vzz; Au2's d orbitals hold 9.71 electrons, and dxy + dx²−y² − (dxz + dyz)/2 − dz² is −0.02, with z along the axis of Vzz. These counts move charge from anions to cations, so they compare only between sites with like neighbours, and to about 0.03 electron. A positive imbalance makes Vzz more positive, but uneven p orbitals, which aren't counted, often outweigh it.", "The gradient at Pd is what is left of large parts that cancel. In our repeats of gradients over 0.3 × 10²¹ V/m² that passed our other checks, our DFT code's and VASP's sizes differed by over a quarter at 3 of 36 sites of Pd.", "The gradient at Au1 and Au2 is less sure than the known error says. Those of linear gold(I) were 11 to 38% too small, and those of square-planar gold(III) up to 1.9 mm/s off, most of all where the measured one is near zero.", "At Sr1, Sr2 and Pd, a coarser mesh of k-points may change the gradient by up to a quarter, or by 0.04 × 10²¹ V/m² where it is small.", "Where the asymmetry is near 1, Vzz's sign and axis say little."]}, "run_times": {"this_property": ["Our DFT code, r²SCAN single point with electric field gradients (16 atoms, 480 k-points): 5.0 min on 4 vCPUs (Intel Xeon).", "Our DFT code, r²SCAN single point with electric field gradients on a coarser k-mesh as a check (16 atoms, 288 k-points): 2.4 min on 4 vCPUs (Intel Xeon).", "Our DFT code, r²SCAN single point (16 atoms, 288 k-points): 14 s on 16 vCPUs (AMD EPYC).", "Together these used 33 vCPU-minutes."]}}